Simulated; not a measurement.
{"formula": "CsKIn2I8", "space_group": "R-3", "property": "electric field gradients and quadrupole couplings", "method": {"name": "r²SCAN+rVV10", "program": "dft", "known_error": "In our tests on 74 crystals, 83 quadrupole couplings of various elements lay typically 10% from the measured ones, and within 25% four times in five, though small ones can be far off."}, "notes": ["The gradients are for atoms at rest. Vzz is the tensor's principal value of largest size. A coupling is the size of eQVzz/h, for the isotope's tabulated quadrupole moment Q (Stone, IAEA, INDC(NDS)-0833, 2021). A site's number counts its element's sites in the structure's order.", "Spin–orbit coupling is left out, which can move the gradients at and beside In and I. In our tests it moved some heavy elements' by next to nothing, and Bi's in Bi₂Se₃ by over half.", "The remaining notes are on the crystal's structure and ground state.", "The gap of a halide in r²SCAN+rVV10 is typically 25 to 35% too narrow, by our tests.", "With spin–orbit coupling a gap in r²SCAN+rVV10 is usually too narrow, so it needn't be nearer the real one than the gap without."], "values": {"sites": {"Cs": {"Vzz_1e21_V_per_m2": -2.42, "asymmetry": 0.0, "isotope": "133Cs", "quadrupole_coupling_size_MHz": 0.201, "highest_NQR_line_MHz": 0.043}, "K": {"Vzz_1e21_V_per_m2": -0.081, "asymmetry": 0.0, "isotope": "39K", "quadrupole_coupling_size_MHz": 0.118, "highest_NQR_line_MHz": 0.059}, "In": {"Vzz_1e21_V_per_m2": -1.27, "asymmetry": 0.0, "isotope": "115In", "quadrupole_coupling_size_MHz": 23.6, "highest_NQR_line_MHz": 3.94}, "I1": {"Vzz_1e21_V_per_m2": 55.9, "asymmetry": 0.0, "Vzz_axis": "along c (towards a neighbouring In)", "isotope": "127I", "quadrupole_coupling_size_MHz": 930, "highest_NQR_line_MHz": 279}, "I2": {"Vzz_1e21_V_per_m2": 52.9, "asymmetry": 0.17, "Vzz_axis": "towards a neighbouring In", "isotope": "127I", "quadrupole_coupling_size_MHz": 880, "highest_NQR_line_MHz": 263}}}, "structure": {"cell": {"a": 7.728, "c": 32.198}, "sites": [["Cs", "3a", 0, 0, 0], ["K", "3b", 0, 0, 0.5], ["In", "6c", 0, 0, 0.2554], ["I", "6c", 0, 0, 0.3399], ["I", "18f", 0.0235, 0.3817, 0.5614]], "relaxed_in": "r²SCAN+rVV10", "starting_structure": "a calculated one from the Alexandria database"}, "ground_state": {"method": "r²SCAN+rVV10", "program": "dft", "energy_above_hull_meV_per_atom": 13, "magnetic_order": "none"}, "notes_on_the_results": {"notes": ["By Löwdin's projections, I1's p orbital along the axis of Vzz holds 1.50 electrons, and the two across it 1.89 each on average; I2's p orbital along the axis of Vzz holds 1.52 electrons, and the two across it 1.90 each on average. These counts move charge from anions to cations, so they compare only between sites with like neighbours, and to about 0.03 electron. In our tests such counts followed large changes of a gradient, but not always those of about 10%."]}, "run_times": {"this_property": ["r²SCAN+rVV10 single point with electric field gradients (12 atoms, 81 k-points): 10 s on 16 vCPUs (AMD EPYC).", "r²SCAN+rVV10 single point (12 atoms, 81 k-points): 9 s on 16 vCPUs (AMD EPYC).", "Together these used 5.1 vCPU-minutes."]}}